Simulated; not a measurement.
{"title": "On HfF₄(-111), one Hf atom takes 3 hfac in exchange for the surface's halide", "sort": "ligand exchange", "process": "A model of a step in thermal atomic layer etching. Materials and reagents are varied systematically, so this pair needn't be a known or workable etch.", "surface": "HfF₄(-111). The reacting atom is one of the top Hf atoms, chosen for its low coordination. It starts with 6 F as neighbours, of which 2 F are terminal.", "notation": "Each energy is that of its equation's right side less the left, so it's negative where energy is released. What isn't in square brackets is a gas. hfac is hexafluoroacetylacetonate.", "series": [{"series": "On fluorides and fluorinated surfaces, a metal atom takes 3 hfac in exchange for the surface's halide", "what_changes": "the surface", "here": "HfF₄(-111)"}, {"series": "On surfaces of HfF₄, a metal atom takes 3 hfac in exchange for the surface's halide", "what_changes": "the face or the site", "here": "HfF₄(-111)"}, {"series": "On HfF₄(-111), one Hf atom takes 3 of an anionic ligand in exchange for the surface's halide", "what_changes": "the ligand", "here": "hfac"}, {"series": "On HfF₄(-111), one Hf atom takes one hfac after another", "what_changes": "their number", "here": 3}], "method": {"slab": "The slab was cut from the crystal, at r²SCAN+rVV10's lattice, as a stoichiometric and nonpolar one whose ending the learned potential PET-MAD chose. Both its sides were relaxed in r²SCAN+rVV10 before its lowest atoms were held. For this record DFT relaxed all but the 69 held atoms of the slab's 195 (Hf₃₉F₁₅₆), in a periodic cell of 12.51 by 15.25 Å at 111° (1.78 nm²) that is 35 Å high.", "dft": "Plane-wave PAW DFT in our DFT code, with a cutoff of 570 eV (around which the plane waves fade out), the Γ point alone, Gaussian smearing of 0.02 eV and a dipole correction. Each gas is one molecule in a box, at the same cutoff. Structures were converged on r²SCAN+rVV10's own forces, to 0.03 eV/Å unless a doubt says otherwise, by our optimiser, in which a learned potential only chooses the next point. Each energy is then a single point with a search for lower electronic states, magnetic ones included. The values in HSE06-D3(BJ), rev-vdW-DF2, RPBE and ωB97M-V are such single points on r²SCAN+rVV10's structures, and not those methods' own minima or saddles. RPBE has no dispersion term, so can put a state that dispersion binds, as it does a large adsorbed molecule, far too high.", "search": "Each changed surface was searched with the potential PET-MAD-S 1.6, learned from r²SCAN without spin, with D3(BJ) added, in 432 to 480 relaxations from random starts, short hot dynamics, ligands placed anew and hops of anions. Only forms in which every ligand is whole and bonded to the reacting atom, and no other metal atom has moved by over 1.6 Å, were counted. Those counts include a deeper search, from new starts and with more moves of anions, for the surface with 2 hfac on its Hf atom and 2 F fewer, the surface with 3 hfac on its Hf atom and 3 F fewer and the surface without its Hf atom and 4 F. The vacancy was also searched without the limit on moves, which gained 0.1 eV at most. More starts were then made from these states' forms and their relatives' (with other ligands, or more or fewer, on this slab or a like one), and most were first relaxed and ranked with a second learned potential. Such a start led DFT to the given form of [the surface with 3 hfac on its Hf atom and 3 F fewer]. This record's counts and times leave out that ranking, and the starts that weren't kept. Molecules' shapes and spins were searched with the learned potential OrbMol-v2. DFT relaxed the lowest one or few of each, and its own lowest is given. A lower form may exist.", "crystal": "The bulk crystal is HfF₄ in the space group C2/c, relaxed in r²SCAN+rVV10, with a 3×3×4 mesh of k-points."}, "known_errors": ["This sort missed our check against the temperatures at which chlorosilanes and TiCl₄ begin to etch fluoride powders, which tests only an order. Over 17 cases, the energy of an atom's whole removal from one flat face in r²SCAN+rVV10 put 28 of 38 like pairs (74%) in the measured order, where the mark was 75% and chance gives 50%. Those cases rest on seven slabs, and no other ligand or sort of surface was tested.", "A search with twice the effort and another seed led DFT to a form of one of the changed surfaces over 0.1 eV lower in 11 of 46 repeated cases (by up to 1.33 eV). Those repeats were made without any deeper search. On halides, slabs with 1.5 to 2.1 times the atoms changed 12 cases' energies by 0.076 eV on average (2.1% of their mean size), and by at most 0.22. VASP, on the same structures and where it found the same total moments, changed 26 cases' energies by 0.035 eV on average (1.3% of their mean size), and by at most 0.18. A finer k-mesh changed 24 cases' energies by 0.007 eV on average (0.2% of their mean size), and by at most 0.08.", "With two or more ligands on the atom, one search alone can miss a far lower form. ", "Molecules and crystals passed our check of the changes between like cases, against measured or tabulated enthalpies, which include the vibrations that these energies lack. r²SCAN+rVV10's mean errors, with their shares of the enthalpies' mean size, were 0.17 eV (5%) for 19 sublimations of halides, 0.10 eV (9%) for 13 gaseous dimers and adducts, 0.31 eV (33%) for 9 gas reactions that each exchange two to four F for Cl (half of it from InF₃ alone) and 0.33 eV (35%) for 4 reactions that form gaseous acetylacetonates. In the first two groups its values mostly lie above the enthalpies. On r²SCAN+rVV10's structures the four shares were 4, 8, 50 and 52% in HSE06-D3(BJ); 11, 10, 39 and 46% in rev-vdW-DF2; 43, 42, 41 and 53% in RPBE; 4, 5, 35 and 24% in ωB97M-V.", "Energies are electronic ones, extrapolated to no smearing, with no zero-point, thermal or entropy terms and no spin–orbit coupling. They hold for this slab and coverage, and the slab's size wasn't varied for this case.", "These are differences between minima. No barrier was calculated, nor any decomposition of the ligands, and each gas is the one written molecule, though some would condense or form larger ones."], "values": [{"quantity": "energy to take up the last ligand from its acid", "definition": "[the surface with 2 hfac on its Hf atom and 2 F fewer] + Hhfac → [the surface with 3 hfac on its Hf atom and 3 F fewer] + HF", "eV": {"r²SCAN+rVV10": 0.09, "HSE06-D3(BJ)": 0.58, "rev-vdW-DF2": 0.58, "ωB97M-V": 0.1}}, {"quantity": "energy for the atom to leave with its ligands", "definition": "[the surface with 3 hfac on its Hf atom and 3 F fewer] → [the surface without its Hf atom and 4 F] + HfF(hfac)₃", "eV": {"r²SCAN+rVV10": 3.28, "HSE06-D3(BJ)": 2.55, "rev-vdW-DF2": 2.03, "ωB97M-V": 3.2}}, {"quantity": "energy for the atom to leave as its plain halide", "definition": "[the starting surface] → [the surface without its Hf atom and 4 F] + HfF₄", "eV": {"r²SCAN+rVV10": 2.96, "HSE06-D3(BJ)": 2.79, "rev-vdW-DF2": 2.35, "RPBE": 1.16, "ωB97M-V": 2.95}, "agreement": "The 4 methods with dispersion agree on the sign, and span 0.61 eV, or 21% of r²SCAN+rVV10's value. RPBE, without dispersion, has the same sign as r²SCAN+rVV10."}, {"quantity": "energy of the whole removal from this site", "definition": "[the starting surface] + 3 Hhfac → [the surface without its Hf atom and 4 F] + HfF(hfac)₃ + 3 HF", "eV": {"r²SCAN+rVV10": 2.35, "HSE06-D3(BJ)": 2.33, "rev-vdW-DF2": 2.09, "ωB97M-V": 2.19}}, {"quantity": "energy of the whole removal from the bulk crystal", "definition": "[one Hf atom's share of the bulk crystal] + 3 Hhfac → HfF(hfac)₃ + 3 HF", "eV": {"r²SCAN+rVV10": 2.12, "HSE06-D3(BJ)": 1.92, "rev-vdW-DF2": 1.72, "RPBE": 1.31, "ωB97M-V": 2.01}, "agreement": "The 4 methods with dispersion agree on the sign, and span 0.40 eV, or 19% of r²SCAN+rVV10's value. RPBE, without dispersion, has the same sign as r²SCAN+rVV10."}], "notes": ["In the search for the surface with 3 hfac on its Hf atom and 3 F fewer, the learned potential met a form 0.47 eV below the given one, in which a ligand was no longer bonded to the reacting atom, and which DFT didn't calculate. That form was passed over, so the state may be metastable."], "states": {"about": "All of these are r²SCAN+rVV10's, unless a key names another method. An atom's number is its place in the cell, and a bonded neighbour is any atom within about 1.3 times the sum of the covalent radii. A slab's gap and edges are those of the whole thin slab at its k-points, surface states and underside included, so they aren't the material's own. Where a molecule has no bound empty level, its LUMO is a state of its box. The dipole is the whole cell's, and is positive where its positive end is on top. Numbers differ from state to state. Positions are those of the reacting atom, its ligands and their bonded neighbours, or of the atoms around a vacancy, with the vacuum along +z.", "each": [{"state": "the starting surface", "formula": "Hf₃₉F₁₅₆", "bonded_neighbours_Å": {"Hf13": "F174 1.88, F175 1.88, F153 2.07, F76 2.08, F77 2.09, F82 2.13"}, "bonds_that_tie_it_to_the_surface_Å": {"Hf13": [2.07, 2.08, 2.09, 2.13]}, "bader_charges_e": {"Hf13": 2.89}, "gap_eV": {"r²SCAN+rVV10": 6.02, "HSE06-D3(BJ)": 7.61}, "band_edges_from_the_vacuum_eV": {"r²SCAN+rVV10": {"highest_filled": -10.51, "lowest_empty": -4.49}, "HSE06-D3(BJ)": {"highest_filled": -11.7, "lowest_empty": -4.09}}, "dipole_e_Å": -0.11, "positions_Å": "Hf13 6.33 10.29 19.48; F76 5.63 12.05 18.63; F77 7.32 10.35 17.64; F82 4.81 9.64 18.13; F153 6.89 8.31 19.21; F174 7.81 11.00 20.38; F175 5.08 10.06 20.86"}, {"state": "the surface with 2 hfac on its Hf atom and 2 F fewer", "formula": "Hf₃₉C₁₀H₂O₄F₁₆₆", "other_starts_relaxed_by_dft_lie_higher_by_eV": [0.0, 0.1, 0.28], "bonded_neighbours_Å": {"Hf13": "O194 2.10, O208 2.12, O206 2.13, O220 2.13, F82 2.13, F77 2.14, F76 2.14, F153 2.15"}, "bonds_that_tie_it_to_the_surface_Å": {"Hf13": [2.13, 2.14, 2.14, 2.15]}, "ligands'_bonds_to_metal_atoms_Å": ["hfac: O194–Hf13 2.10, O206–Hf13 2.13", "hfac: O208–Hf13 2.12, O220–Hf13 2.13"], "rise_from_its_starting_place_Å": 0.08, "bader_charges_e": {"Hf13": 2.89, "O194": -1.2, "O206": -1.21, "O208": -1.21, "O220": -1.21, "sum over the ligands": -1.32}, "gap_eV": {"r²SCAN+rVV10": 3.28, "HSE06-D3(BJ)": 4.13}, "dipole_e_Å": 0.49}, {"state": "the surface with 3 hfac on its Hf atom and 3 F fewer", "formula": "Hf₃₉C₁₅H₃O₆F₁₇₁", "other_starts_relaxed_by_dft_lie_higher_by_eV": [0.19, 0.46, 0.59, 0.6], "bonded_neighbours_Å": {"Hf13": "F82 2.08, F153 2.12, F77 2.19, F76 2.21, O221 2.09, O219 2.09, O193 2.10, O205 2.15"}, "bonds_that_tie_it_to_the_surface_Å": {"Hf13": [2.08, 2.12, 2.19, 2.21]}, "ligands'_bonds_to_metal_atoms_Å": ["hfac: O193–Hf13 2.10, O205–Hf13 2.15", "hfac: O207–Hf9 2.16, O219–Hf13 2.09", "hfac: O221–Hf13 2.09, O233–Hf36 2.14"], "rise_from_its_starting_place_Å": 0.05, "bader_charges_e": {"Hf13": 2.9, "O193": -1.21, "O205": -1.22, "O207": -1.24, "O219": -1.24, "O221": -1.23, "O233": -1.23, "sum over the ligands": -2.04}, "gap_eV": {"r²SCAN+rVV10": 2.85, "HSE06-D3(BJ)": 3.66}, "band_edges_from_the_vacuum_eV": {"r²SCAN+rVV10": {"highest_filled": -7.47, "lowest_empty": -4.62}, "HSE06-D3(BJ)": {"highest_filled": -7.97, "lowest_empty": -4.31}}, "dipole_e_Å": 0.63, "positions_Å": "Hf9 4.87 13.24 17.08; Hf13 6.18 10.19 19.53; Hf36 7.35 6.46 18.23; F76 5.70 12.04 18.41; F77 7.25 10.44 17.63; F82 4.87 9.80 17.96; F153 7.14 8.42 18.86; O193 7.98 11.18 19.96; C194 8.99 10.93 20.67; C195 10.06 12.02 20.65; F196 10.03 12.70 19.50; F197 9.79 12.88 21.64; F198 11.29 11.55 20.83; C199 9.14 9.87 21.55; C200 8.02 9.11 21.85; C201 8.07 8.05 22.96; F202 9.28 7.96 23.52; F203 7.18 8.37 23.91; F204 7.74 6.86 22.47; O205 6.88 9.22 21.31; H206 10.07 9.72 22.07; O207 4.42 14.25 18.93; C208 4.50 14.62 20.12; C209 4.32 16.16 20.31; F210 3.61 16.70 19.31; F211 5.56 16.70 20.24; F212 3.80 16.52 21.47; C213 4.84 13.94 21.30; C214 5.28 12.65 21.53; C215 5.84 12.34 22.94; F216 7.17 12.15 22.83; F217 5.63 13.31 23.83; F218 5.31 11.21 23.42; O219 5.34 11.65 20.77; H220 4.83 14.57 22.17; O221 4.61 9.03 20.25; C222 4.11 8.34 21.20; C223 3.12 9.07 22.13; F224 1.90 8.56 22.02; F225 3.51 8.93 23.41; F226 3.06 10.37 21.86; C227 4.35 7.01 21.48; C228 5.19 6.16 20.75; C229 5.35 4.73 21.31; F230 4.19 4.06 21.25; F231 5.73 4.78 22.59; F232 6.27 4.04 20.63; O233 5.80 6.46 19.71; H234 3.83 6.59 22.34"}, {"state": "Hhfac", "formula": "C₅H₂O₂F₆", "bonded_neighbours_Å": {"H1": "O14 1.01"}, "bader_charges_e": {"H1": 0.65, "O14": -1.16}}, {"state": "HF", "formula": "HF", "bonded_neighbours_Å": {"H1": "F2 0.92"}, "bader_charges_e": {"H1": 0.72, "F2": -0.72}}, {"state": "the surface without its Hf atom and 4 F", "formula": "Hf₃₈F₁₅₂", "other_starts_relaxed_by_dft_lie_higher_by_eV": [0.0, 0.03, 0.03, 0.12], "bonded_neighbours_Å": {"F170": "Hf32 2.03, Hf9 2.42", "F75": "Hf35 2.17, Hf11 2.18", "Hf9": "8 F at 1.87 to 2.57", "Hf35": "F174 1.87, F149 2.04, F161 2.04, F155 2.13, F139 2.15, F75 2.17, F152 2.21", "Hf32": "F170 2.03, F152 2.04, F79 2.04, F80 2.07, F73 2.10, F154 2.11, F142 2.14", "F149": "Hf35 2.04, Hf20 2.21", "Hf20": "8 F at 1.90 to 2.27"}, "gap_eV": {"r²SCAN+rVV10": 6.05, "HSE06-D3(BJ)": 7.62}, "dipole_e_Å": 0.03, "positions_Å": "Hf9 4.80 12.93 17.19; Hf20 10.87 8.55 17.15; Hf32 4.08 8.89 16.50; Hf35 7.25 6.85 17.81; F75 7.18 8.93 17.17; F149 9.14 7.55 18.10; F170 4.79 10.53 17.47"}, {"state": "HfF(hfac)₃", "formula": "HfC₁₅H₃O₆F₁₉", "other_starts_relaxed_by_dft_lie_higher_by_eV": [0.08], "bonded_neighbours_Å": {"Hf1": "F2 1.90, O3 2.13, O29 2.13, O31 2.13, O43 2.17, O17 2.18, O15 2.18"}, "bader_charges_e": {"Hf1": 2.8, "F2": -0.69, "O3": -1.21, "O15": -1.22, "O17": -1.22, "O29": -1.21, "O31": -1.21, "O43": -1.22}, "homo_lumo_gap_eV": {"r²SCAN+rVV10": 3.24, "HSE06-D3(BJ)": 4.09}, "positions_Å": "Hf1 9.85 10.78 11.49; F2 8.21 10.35 12.36; O3 10.42 8.97 12.46; C4 11.38 8.16 12.30; C5 11.59 7.21 13.49; F6 10.48 6.50 13.71; F7 11.87 7.93 14.58; F8 12.60 6.36 13.28; C9 12.20 8.06 11.18; C10 11.95 8.88 10.08; C11 12.79 8.73 8.81; F12 12.00 8.43 7.77; F13 13.72 7.78 8.92; F14 13.40 9.89 8.54; O15 11.07 9.77 10.00; H16 12.98 7.32 11.14; O17 10.47 12.43 10.23; C18 10.36 12.64 8.99; C19 11.25 13.78 8.49; F20 10.93 14.92 9.12; F21 11.13 13.99 7.17; F22 12.53 13.51 8.76; C23 9.53 11.96 8.11; C24 8.68 10.98 8.59; C25 7.71 10.27 7.63; F26 7.83 10.71 6.38; F27 6.45 10.45 8.03; F28 7.97 8.95 7.64; O29 8.59 10.58 9.79; H30 9.52 12.22 7.06; O31 9.61 12.52 12.70; C32 10.40 13.42 13.09; C33 9.69 14.68 13.62; F34 10.56 15.62 14.01; F35 8.92 14.36 14.66; F36 8.92 15.20 12.65; C37 11.79 13.36 13.08; C38 12.42 12.19 12.67; C39 13.95 12.07 12.74; F40 14.29 11.07 13.55; F41 14.53 13.19 13.18; F42 14.43 11.80 11.52; O43 11.86 11.15 12.23; H44 12.37 14.19 13.45"}, {"state": "HfF₄", "formula": "HfF₄", "bonded_neighbours_Å": {"Hf1": "F5 1.89, F2 1.89, F4 1.89, F3 1.89"}, "bader_charges_e": {"Hf1": 2.78, "F5": -0.69}}]}, "run_times": ["r²SCAN+rVV10 relaxation in our DFT code, with the learned potential PET-MAD choosing the steps, 20 runs (190 to 234 atoms): 114 to 1,543 s each on 16 vCPUs (AMD EPYC, Intel Xeon, Intel Xeon 6975P-C).", "r²SCAN+rVV10 single point in our DFT code, with a search for lower electronic states, 20 runs (190 to 234 atoms): 252 to 3,874 s each on 16 vCPUs (AMD EPYC, AMD EPYC 9755, Intel Xeon, Intel Xeon 6975P-C).", "search for low forms with the learned potential PET-MAD and D3(BJ), 10 runs (190 to 234 atoms): 4,621 to 10,031 s each on 16 vCPUs (AMD EPYC).", "rev-vdW-DF2 single point in our DFT code, with a search for lower electronic states, 5 runs (190 to 234 atoms): 109 to 444 s each on 16 vCPUs (AMD EPYC, AMD EPYC 9755, Intel Xeon).", "RPBE single point in our DFT code, with a search for lower electronic states, 5 runs (190 to 234 atoms): 140 to 365 s each on 16 vCPUs (AMD EPYC 9755, Intel Xeon).", "HSE06-D3(BJ) single point in our DFT code, with a search for lower electronic states (195 atoms): 31 s on one H200.", "ωB97M-V single point in our DFT code, with a search for lower electronic states (195 atoms): 111 s on one H200.", "HSE06-D3(BJ) single point in our DFT code, with a search for lower electronic states, 4 runs (190 to 234 atoms): 33 to 45 s each on one H100.", "ωB97M-V single point in our DFT code, with a search for lower electronic states, 4 runs (190 to 234 atoms): 108 to 136 s each on one H100.", "search for a molecule's low forms with the learned potential OrbMol-v2, 4 runs (2 to 44 atoms): 16 to 222 s each on 8 vCPUs (AMD EPYC, Intel Xeon).", "r²SCAN+rVV10 relaxation of a molecule in our DFT code, with the learned potential OrbMol-v2 choosing the steps, 5 runs (2 to 44 atoms): 12 to 130 s each on 16 vCPUs (AMD EPYC).", "r²SCAN+rVV10 single point of a molecule in our DFT code, with a search for lower electronic states, 3 runs (15 to 44 atoms): 29 to 102 s each on 16 vCPUs (AMD EPYC).", "rev-vdW-DF2 single point of a molecule in our DFT code, with a search for lower electronic states, 2 runs (15 to 44 atoms): 20 to 55 s each on 16 vCPUs (AMD EPYC).", "RPBE single point of a molecule in our DFT code, with a search for lower electronic states, 2 runs (15 to 44 atoms): 13 to 36 s each on 16 vCPUs (AMD EPYC).", "HSE06-D3(BJ) single point of a molecule in our DFT code, with a search for lower electronic states, 3 runs (5 to 44 atoms): 11 to 19 s each on one H200.", "ωB97M-V single point of a molecule in our DFT code, with a search for lower electronic states, 2 runs (15 to 44 atoms): 22 to 44 s each on one H200.", "r²SCAN+rVV10 single point of a molecule in our DFT code, with a search for lower electronic states, 2 runs (2 to 5 atoms): 32 to 57 s each on 8 vCPUs (AMD EPYC).", "rev-vdW-DF2 single point of a molecule in our DFT code, with a search for lower electronic states, 2 runs (2 to 5 atoms): 18 to 22 s each on 8 vCPUs (AMD EPYC).", "RPBE single point of a molecule in our DFT code, with a search for lower electronic states, 2 runs (2 to 5 atoms): 9 to 11 s each on 8 vCPUs (AMD EPYC).", "HSE06-D3(BJ) single point of a molecule in our DFT code, with a search for lower electronic states (2 atoms): 19 s on 8 vCPUs (AMD EPYC).", "ωB97M-V single point of a molecule in our DFT code, with a search for lower electronic states (2 atoms): 66 s on 8 vCPUs (AMD EPYC).", "ωB97M-V single point of a molecule in our DFT code, with a search for lower electronic states (5 atoms): 17 s on one H100.", "r²SCAN+rVV10 single point of the bulk crystal in our DFT code, with a search for lower electronic states (30 atoms): 32 s on 16 vCPUs (AMD EPYC).", "rev-vdW-DF2 single point of the bulk crystal in our DFT code, with a search for lower electronic states (30 atoms): 13 s on 16 vCPUs (AMD EPYC).", "RPBE single point of the bulk crystal in our DFT code, with a search for lower electronic states (30 atoms): 12 s on 16 vCPUs (AMD EPYC).", "HSE06-D3(BJ) single point of the bulk crystal in our DFT code, with a search for lower electronic states (30 atoms): 26 s on one H200.", "ωB97M-V single point of the bulk crystal in our DFT code, with a search for lower electronic states (30 atoms): 43 s on one H200."]}